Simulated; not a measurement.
{"material": "ScPd₃ on Ge(110)", "family": "metallic compounds on silicon and germanium", "design": {"semiconductor": "Ge", "face": "(110)", "contact": "ScPd3"}, "name": "ScPd₃ on Ge(110)", "semiconductor": "Ge", "semiconductor_face": "(110)", "contact": "ScPd3", "contact_structure": "relaxed from COD 1523568", "contact_space_group": "Pm-3m", "spin": "none, so any magnetic order is left out", "terminating_element": null, "segregated_element": null, "method": "Periodic cells of alternating semiconductor and contact, each with two interfaces and its own orientation of the contact, which takes the strain. The learned potential PET-MAD chose each cell's endings and arrangement. Our DFT code then relaxed all but the semiconductor's middle in r²SCAN (PAW, 480 eV). A barrier joins r²SCAN's Fermi level to the bulk's HSE06 band edges through the electrostatic potential in that middle, with spin–orbit coupling in the valence edge. It and the interface energy are means of the cell's two interfaces. The interface energy is against the bulk semiconductor and the strained contact, whose strain energy is the learned potential's, at the chemical potentials given, which are in the middle of any range that is left free, and against the pure element for any added atoms. That with no reservoir has each cell at the potentials that favour it least, of those that the two crystals allow. A relaxation has settled once its forces are under 0.12 eV/Å and the next step promises under 0.03 eV, or once they are under 0.35 eV/Å and two steps have gained under 0.03 eV.", "check_against_measurements": {"summary": "This method failed its comparison with measurements on such contacts. Against published barriers of 12 compound contacts on Si and Ge, half of them sputtered nitrides and most with one reading, it was 0.30 eV off (root mean square). The difference between two contacts was 0.36 eV off, which is worse than the 0.26 eV of predicting none, and had the right sign in only 7 of 18 pairs that differ by 0.2 eV or more. Three of the nitrides, including the worst miss, had an amorphous layer at the interface, which the calculation lacks, but it fails without them too. SiGe and interface energies are unchecked. So these values are this method's, and aren't known to be a real contact's.", "properties": {}}, "known_limit": "In the comparison with measurements, six of the seven contacts on Ge whose electron barriers were calculated under 0.35 eV measure 0.49 to 0.60 eV. So a low calculated electron barrier on Ge, or a high one for holes, is probably not a real contact's.", "notes": ["every interface is clean and at 0 K; the search lets the outer 3 to 4 Å of each crystal mix, which for a reactive metal can take up most or all of the contact, as that may be only 11 Å thick", "the search is short and can miss the lowest arrangement, and the barriers have no image lowering or band bending", "the k-mesh is shifted to leave out the zone's centre, so states at a band's very edge aren't sampled; a negative barrier means that the Fermi level lies in the band, and its size is rough", "VASP supplied the band edges' small steps from the k-mesh to the true extrema, and the spin–orbit shift"], "caution": "Some of these results are doubtful; see the notes after them.", "electron_barrier_eV": 0.46, "hole_barrier_eV": 0.19, "hse06_band_gap_eV": 0.65, "interface_energy_J_per_m2": 0.24, "interface_energy_with_no_reservoir_J_per_m2": 0.38, "values_are": "means over the cells", "cells_without_a_result": 0, "barrier_standard_error_eV": 0.1, "barrier_standard_error_is": "from the difference between a cell's two interfaces", "chemical_potentials_against_the_elements_eV": {"Ge": 0.0, "Sc": -1.77, "Pd": -0.59}, "cells": [{"contact_face": "(110)", "contact_strains_percent": [1.0, 1.0], "area_angstrom2": 45.6, "formula": "Ge54Pd30Sc10", "electron_barrier_eV": 0.41, "hole_barrier_eV": 0.25, "interface_energy_J_per_m2": 0.24, "k_mesh": [4, 4, 1], "largest_force_eV_per_angstrom": 0.111, "relaxation_settled": true, "thickest_mixed_layer_angstrom": 1.7, "contact_atoms": 40, "contact_atoms_over_3.6_angstrom_from_the_semiconductors": 20, "structure_from_the_learned_potential": {"lattice_angstrom": [[4.013, 5.676, 0.0], [-4.013, 5.676, 0.0], [-2.02, 1.709, 40.528]], "species": ["Sc", "Sc", "Pd", "Pd", "Pd", "Pd", "Pd", "Pd", "Sc", "Sc", "Pd", "Pd", "Ge", "Ge", "Ge", "Ge", "Ge", "Ge", "Ge", "Ge", "Ge", "Ge", "Ge", "Ge", "Ge", "Ge", "Ge", "Ge", "Ge", "Ge", "Ge", "Ge", "Ge", "Ge", "Ge", "Ge", "Ge", "Ge", "Ge", "Ge", "Ge", "Ge", "Ge", "Ge", "Ge", "Ge", "Ge", "Ge", "Ge", "Ge", "Ge", "Ge", "Ge", "Ge", "Ge", "Ge", "Ge", "Ge", "Ge", "Ge", "Ge", "Ge", "Pd", "Pd", "Ge", "Ge", "Pd", "Pd", "Ge", "Ge", "Pd", "Pd", "Sc", "Sc", "Pd", "Pd", "Pd", "Pd", "Sc", "Sc", "Pd", "Pd", "Pd", "Pd", "Pd", "Pd", "Sc", "Sc", "Pd", "Pd", "Pd", "Pd", "Pd", "Pd"], "cartesian_positions_angstrom": [[4.022, 5.662, -17.454], [0.01, 5.662, -17.454], [0.008, 2.843, -17.39], [0.008, 8.519, -17.39], [-2.001, 7.129, -16.027], [2.013, 7.129, -16.029], [-2.001, 4.25, -15.963], [2.012, 4.251, -15.964], [0.008, 8.526, -14.683], [0.008, 2.851, -14.683], [0.005, 5.579, -14.413], [0.005, 11.255, -14.413], [-2.002, 6.635, -13.608], [2.011, 6.635, -13.608], [0.004, 10.041, -12.207], [0.004, 4.365, -12.208], [2.01, 2.849, -12.003], [-2.003, 2.849, -12.004], [4.015, 5.669, -10.087], [0.005, 5.668, -10.087], [-2.003, 7.097, -10.009], [2.01, 7.1, -10.01], [-0.0, 4.266, -8.05], [0.002, 9.942, -8.05], [2.007, 2.844, -8.016], [-2.005, 2.842, -8.015], [-2.007, 7.095, -6.02], [2.007, 7.095, -6.02], [-4.013, 5.676, -6.02], [0.0, 5.676, -6.02], [0.0, 9.932, -4.013], [0.0, 4.257, -4.013], [-2.007, 8.514, -4.013], [-2.007, 2.838, -4.013], [-2.007, 7.095, -2.007], [2.007, 7.095, -2.007], [-4.013, 5.676, -2.007], [0.0, 5.676, -2.007], [0.0, 9.932, 0.0], [0.0, 4.257, 0.0], [-2.007, 8.514, 0.0], [-2.007, 2.838, 0.0], [-2.007, 7.095, 2.007], [2.007, 7.095, 2.007], [-4.013, 5.676, 2.007], [0.0, 5.676, 2.007], [0.0, 9.932, 4.013], [0.0, 4.257, 4.013], [-2.007, 8.514, 4.013], [-2.007, 2.838, 4.013], [-2.007, 7.095, 6.02], [2.007, 7.095, 6.02], [-4.013, 5.676, 6.02], [0.0, 5.676, 6.02], [2.01, 2.862, 8.005], [-2.01, 2.859, 8.008], [0.001, 9.944, 8.033], [-0.002, 4.279, 8.074], [0.001, 0.07, 9.981], [-1.942, 7.12, 10.013], [1.94, 7.119, 10.019], [-0.002, 5.557, 10.208], [2.482, 5.367, 11.984], [-2.476, 5.374, 11.988], [1.893, 2.801, 12.062], [-1.89, 2.806, 12.064], [0.003, 4.282, 12.368], [-0.002, 8.904, 13.261], [-0.004, 6.409, 13.587], [-0.002, 0.428, 13.698], [2.09, 7.388, 14.466], [-2.096, 7.388, 14.468], [1.892, 4.449, 14.824], [-1.891, 4.449, 14.822], [-0.002, 8.762, 16.093], [-0.003, 3.065, 16.119], [-0.003, 5.935, 16.112], [-0.002, 0.212, 16.139], [-1.998, 7.369, 17.559], [1.996, 7.369, 17.559], [1.999, 4.525, 17.521], [-2.003, 4.525, 17.52], [-0.004, 5.957, 18.916], [-0.004, 0.281, 18.924], [-0.004, 8.793, 18.91], [-0.005, 3.112, 18.919], [-2.009, 4.532, 20.319], [2.003, 4.532, 20.319], [-2.01, 7.373, 20.32], [2.002, 7.373, 20.321], [-0.005, 3.113, 21.725], [-0.005, 8.791, 21.72], [-0.006, 5.952, 21.732], [-0.006, 0.277, 21.734]]}, "structure_relaxed_in_r2scan": {"lattice_angstrom": [[4.013, 5.676, 0.0], [-4.013, 5.676, 0.0], [-2.022, 1.688, 40.482]], "species": ["Sc", "Sc", "Pd", "Pd", "Pd", "Pd", "Pd", "Pd", "Sc", "Sc", "Pd", "Pd", "Ge", "Ge", "Ge", "Ge", "Ge", "Ge", "Ge", "Ge", "Ge", "Ge", "Ge", "Ge", "Ge", "Ge", "Ge", "Ge", "Ge", "Ge", "Ge", "Ge", "Ge", "Ge", "Ge", "Ge", "Ge", "Ge", "Ge", "Ge", "Ge", "Ge", "Ge", "Ge", "Ge", "Ge", "Ge", "Ge", "Ge", "Ge", "Ge", "Ge", "Ge", "Ge", "Ge", "Ge", "Ge", "Ge", "Ge", "Ge", "Ge", "Ge", "Pd", "Pd", "Ge", "Ge", "Pd", "Pd", "Ge", "Ge", "Pd", "Pd", "Sc", "Sc", "Pd", "Pd", "Pd", "Pd", "Sc", "Sc", "Pd", "Pd", "Pd", "Pd", "Pd", "Pd", "Sc", "Sc", "Pd", "Pd", "Pd", "Pd", "Pd", "Pd"], "cartesian_positions_angstrom": [[4.023, 5.656, -17.437], [0.013, 5.656, -17.437], [0.01, 2.837, -17.35], [0.012, 8.513, -17.35], [-1.995, 7.116, -16.025], [2.018, 7.113, -16.022], [-1.996, 4.265, -15.955], [2.018, 4.264, -15.955], [0.013, 8.559, -14.673], [0.01, 2.884, -14.673], [0.011, 5.604, -14.413], [0.01, 11.279, -14.413], [-1.996, 6.662, -13.628], [2.018, 6.662, -13.623], [0.008, 10.046, -12.183], [0.008, 4.371, -12.183], [2.015, 2.867, -11.993], [-1.998, 2.868, -11.992], [4.019, 5.667, -10.065], [0.006, 5.667, -10.065], [-2.001, 7.097, -10.007], [2.013, 7.099, -10.007], [0.003, 4.259, -8.039], [0.003, 9.935, -8.039], [2.01, 2.838, -8.007], [-2.004, 2.838, -8.006], [-2.007, 7.095, -6.02], [2.007, 7.095, -6.02], [-4.013, 5.676, -6.02], [0.0, 5.676, -6.02], [0.0, 9.932, -4.013], [0.0, 4.257, -4.013], [-2.007, 8.514, -4.013], [-2.007, 2.838, -4.013], [-2.007, 7.095, -2.007], [2.007, 7.095, -2.007], [-4.013, 5.676, -2.007], [0.0, 5.676, -2.007], [0.0, 9.932, 0.0], [0.0, 4.257, 0.0], [-2.007, 8.514, 0.0], [-2.007, 2.838, 0.0], [-2.007, 7.095, 2.007], [2.007, 7.095, 2.007], [-4.013, 5.676, 2.007], [0.0, 5.676, 2.007], [0.0, 9.932, 4.013], [0.0, 4.257, 4.013], [-2.007, 8.514, 4.013], [-2.007, 2.838, 4.013], [-2.007, 7.095, 6.02], [2.007, 7.095, 6.02], [-4.013, 5.676, 6.02], [0.0, 5.676, 6.02], [1.995, 2.864, 7.996], [-1.996, 2.864, 7.996], [-0.0, 9.925, 8.024], [0.0, 4.286, 8.06], [-0.001, 0.078, 9.956], [-1.974, 7.156, 10.035], [1.972, 7.157, 10.036], [0.0, 5.666, 10.11], [2.501, 5.381, 11.958], [-2.504, 5.382, 11.962], [1.84, 2.81, 12.103], [-1.845, 2.812, 12.104], [-0.002, 4.37, 12.213], [-0.003, 8.91, 13.255], [-0.004, 6.425, 13.558], [-0.004, 0.448, 13.697], [2.062, 7.38, 14.493], [-2.07, 7.38, 14.494], [1.889, 4.427, 14.776], [-1.897, 4.426, 14.777], [-0.004, 8.748, 16.071], [-0.004, 3.052, 16.104], [-0.004, 5.937, 16.079], [-0.004, 0.222, 16.112], [-1.998, 7.354, 17.561], [1.99, 7.353, 17.56], [2.0, 4.509, 17.472], [-2.009, 4.509, 17.472], [-0.004, 5.921, 18.882], [-0.004, 0.25, 18.892], [-0.004, 8.789, 18.888], [-0.004, 3.111, 18.901], [-2.012, 4.518, 20.314], [2.004, 4.519, 20.314], [-2.008, 7.354, 20.297], [2.0, 7.354, 20.297], [-0.004, 3.095, 21.699], [-0.004, 8.773, 21.699], [-0.004, 5.929, 21.706], [-0.004, 0.258, 21.707]]}}, {"contact_face": "(110)", "contact_strains_percent": [1.0, 1.0], "area_angstrom2": 68.3, "formula": "Ge77Pd47Sc17", "electron_barrier_eV": 0.52, "hole_barrier_eV": 0.14, "interface_energy_J_per_m2": 0.24, "rough_electron_barriers_at_the_semiconductors_upper_and_lower_faces_from_the_field_in_its_middle_eV": [0.72, 0.31], "depth_of_the_deepest_atom_whose_bonding_differs_from_the_bulks_angstrom": 4.0, "k_mesh": [4, 4, 1], "largest_force_eV_per_angstrom": 0.039, "relaxation_settled": true, "thickest_mixed_layer_angstrom": 3.1, "contact_atoms": 64, "contact_atoms_over_3.6_angstrom_from_the_semiconductors": 28, "structure_from_the_learned_potential": {"lattice_angstrom": [[4.013, 5.676, 0.0], [-8.027, 5.676, 0.0], [0.858, 2.66, 39.849]], "species": ["Sc", "Sc", "Sc", "Pd", "Pd", "Pd", "Pd", "Pd", "Pd", "Pd", "Pd", "Pd", "Sc", "Ge", "Ge", "Sc", "Pd", "Sc", "Ge", "Ge", "Pd", "Pd", "Pd", "Ge", "Ge", "Ge", "Sc", "Ge", "Ge", "Ge", "Ge", "Ge", "Ge", "Ge", "Ge", "Ge", "Ge", "Ge", "Ge", "Ge", "Ge", "Ge", "Ge", "Ge", "Ge", "Ge", "Ge", "Ge", "Ge", "Ge", "Ge", "Ge", "Ge", "Ge", "Ge", "Ge", "Ge", "Ge", "Ge", "Ge", "Ge", "Ge", "Ge", "Ge", "Ge", "Ge", "Ge", "Ge", "Ge", "Ge", "Ge", "Ge", "Ge", "Ge", "Ge", "Ge", "Ge", "Ge", "Ge", "Ge", "Ge", "Ge", "Ge", "Ge", "Ge", "Ge", "Ge", "Ge", "Ge", "Ge", "Ge", "Pd", "Ge", "Pd", "Sc", "Ge", "Pd", "Ge", "Pd", "Pd", "Pd", "Pd", "Ge", "Ge", "Ge", "Pd", "Pd", "Pd", "Sc", "Sc", "Sc", "Pd", "Pd", "Pd", "Pd", "Pd", "Pd", "Sc", "Sc", "Sc", "Pd", "Pd", "Pd", "Pd", "Pd", "Pd", "Pd", "Pd", "Pd", "Sc", "Sc", "Sc", "Pd", "Pd", "Pd", "Pd", "Pd", "Pd", "Pd", "Pd", "Pd"], "cartesian_positions_angstrom": [[2.08, 5.137, -16.365], [-4.622, 7.059, -16.341], [-3.298, 3.256, -16.233], [-0.625, 4.178, -16.214], [-7.29, 6.094, -16.12], [-1.945, 8.016, -16.099], [0.078, 6.504, -14.764], [-2.65, 5.687, -14.757], [-5.308, 4.717, -14.759], [-1.253, 1.767, -14.766], [1.442, 2.777, -14.754], [-3.939, 9.497, -14.54], [-0.694, 4.171, -13.606], [2.013, 5.164, -13.509], [-4.584, 7.059, -13.496], [-1.859, 7.959, -13.334], [-3.288, 3.21, -13.334], [-7.258, 6.225, -13.156], [-5.002, 4.788, -12.196], [-1.506, 1.809, -12.107], [1.506, 3.21, -11.887], [-2.496, 5.503, -11.856], [0.211, 6.329, -11.854], [-3.981, 9.335, -11.758], [-0.599, 4.197, -10.716], [-2.287, 7.629, -10.495], [-3.549, 3.103, -10.489], [-6.249, 7.274, -10.053], [3.918, 5.587, -10.05], [-4.162, 5.92, -9.933], [1.544, 6.321, -9.65], [0.115, 4.385, -8.175], [-1.959, 8.482, -8.107], [-1.902, 2.76, -8.109], [-3.962, 4.281, -7.998], [-3.957, 9.901, -8.013], [-6.013, 8.539, -7.976], [-2.007, 7.095, -6.02], [-6.02, 7.095, -6.02], [2.007, 7.095, -6.02], [-4.013, 5.676, -6.02], [-8.027, 5.676, -6.02], [0.0, 5.676, -6.02], [-4.013, 4.257, -4.013], [-4.013, 9.932, -4.013], [0.0, 4.257, -4.013], [-2.007, 8.514, -4.013], [-6.02, 8.514, -4.013], [-2.007, 2.838, -4.013], [-2.007, 7.095, -2.007], [-6.02, 7.095, -2.007], [2.007, 7.095, -2.007], [-4.013, 5.676, -2.007], [-8.027, 5.676, -2.007], [0.0, 5.676, -2.007], [-4.013, 4.257, 0.0], [-4.013, 9.932, 0.0], [0.0, 4.257, 0.0], [-2.007, 8.514, 0.0], [-6.02, 8.514, 0.0], [-2.007, 2.838, 0.0], [-2.007, 7.095, 2.007], [-6.02, 7.095, 2.007], [2.007, 7.095, 2.007], [-4.013, 5.676, 2.007], [-8.027, 5.676, 2.007], [0.0, 5.676, 2.007], [-4.013, 4.257, 4.013], [-4.013, 9.932, 4.013], [0.0, 4.257, 4.013], [-2.007, 8.514, 4.013], [-6.02, 8.514, 4.013], [-2.007, 2.838, 4.013], [-2.007, 7.095, 6.02], [-6.02, 7.095, 6.02], [2.007, 7.095, 6.02], [-4.013, 5.676, 6.02], [-8.027, 5.676, 6.02], [0.0, 5.676, 6.02], [-2.012, 8.579, 7.96], [2.001, 2.849, 7.993], [-0.003, 4.234, 8.016], [-2.011, 2.831, 8.051], [-4.037, 9.97, 8.082], [-3.999, 4.289, 8.084], [-1.921, 7.212, 9.948], [-6.12, 7.096, 9.958], [-1.929, 1.399, 10.058], [-4.046, 5.79, 10.091], [0.036, 5.525, 10.11], [-4.016, 11.197, 10.248], [-1.449, 8.615, 11.921], [1.814, 2.667, 12.094], [-0.947, 2.792, 12.199], [-2.01, 5.812, 12.22], [0.781, 7.494, 12.239], [-4.136, 9.809, 12.271], [-4.926, 5.277, 12.486], [0.823, 4.99, 12.532], [-6.98, 6.415, 13.613], [-4.378, 7.36, 13.725], [-3.339, 3.686, 13.826], [2.759, 5.584, 14.009], [-2.119, 8.206, 14.231], [-0.882, 4.281, 14.242], [-1.099, 2.074, 15.196], [-2.431, 5.947, 15.237], [-3.74, 9.733, 15.247], [1.629, 3.023, 15.213], [0.287, 6.807, 15.284], [-5.131, 5.113, 15.411], [2.237, 5.412, 16.614], [-7.11, 6.43, 16.652], [-3.086, 3.552, 16.66], [-4.418, 7.38, 16.68], [-0.38, 4.484, 16.678], [-1.691, 8.306, 16.699], [-1.09, 2.123, 18.072], [-2.417, 5.919, 18.12], [-3.754, 9.716, 18.099], [1.596, 3.079, 18.044], [0.263, 6.854, 18.044], [-5.093, 4.997, 18.09], [-7.101, 6.403, 19.475], [-0.418, 4.496, 19.461], [-1.747, 8.287, 19.475], [2.258, 5.439, 19.44], [-3.095, 3.554, 19.464], [-4.428, 7.35, 19.476], [0.244, 6.863, 20.832], [-5.091, 4.978, 20.88], [1.591, 3.076, 20.865], [-1.092, 2.127, 20.832], [-2.422, 5.922, 20.877], [-3.759, 9.713, 20.845], [2.242, 5.435, 22.257], [-3.11, 3.557, 22.277], [-4.436, 7.335, 22.282], [-0.419, 4.49, 22.267], [-1.756, 8.297, 22.284], [-7.093, 6.396, 22.323]]}, "structure_relaxed_in_r2scan": {"lattice_angstrom": [[4.013, 5.676, 0.0], [-8.027, 5.676, 0.0], [0.863, 2.69, 39.756]], "species": ["Sc", "Sc", "Sc", "Pd", "Pd", "Pd", "Pd", "Pd", "Pd", "Pd", "Pd", "Pd", "Sc", "Ge", "Ge", "Sc", "Pd", "Sc", "Ge", "Ge", "Pd", "Pd", "Pd", "Ge", "Ge", "Ge", "Sc", "Ge", "Ge", "Ge", "Ge", "Ge", "Ge", "Ge", "Ge", "Ge", "Ge", "Ge", "Ge", "Ge", "Ge", "Ge", "Ge", "Ge", "Ge", "Ge", "Ge", "Ge", "Ge", "Ge", "Ge", "Ge", "Ge", "Ge", "Ge", "Ge", "Ge", "Ge", "Ge", "Ge", "Ge", "Ge", "Ge", "Ge", "Ge", "Ge", "Ge", "Ge", "Ge", "Ge", "Ge", "Ge", "Ge", "Ge", "Ge", "Ge", "Ge", "Ge", "Ge", "Ge", "Ge", "Ge", "Ge", "Ge", "Ge", "Ge", "Ge", "Ge", "Ge", "Ge", "Ge", "Pd", "Ge", "Pd", "Sc", "Ge", "Pd", "Ge", "Pd", "Pd", "Pd", "Pd", "Ge", "Ge", "Ge", "Pd", "Pd", "Pd", "Sc", "Sc", "Sc", "Pd", "Pd", "Pd", "Pd", "Pd", "Pd", "Sc", "Sc", "Sc", "Pd", "Pd", "Pd", "Pd", "Pd", "Pd", "Pd", "Pd", "Pd", "Sc", "Sc", "Sc", "Pd", "Pd", "Pd", "Pd", "Pd", "Pd", "Pd", "Pd", "Pd"], "cartesian_positions_angstrom": [[2.067, 5.109, -16.346], [-4.623, 7.014, -16.322], [-3.296, 3.233, -16.196], [-0.619, 4.142, -16.145], [-7.287, 6.056, -16.05], [-1.957, 7.99, -16.054], [0.066, 6.496, -14.733], [-2.661, 5.658, -14.687], [-5.277, 4.683, -14.725], [-1.272, 1.739, -14.73], [1.436, 2.744, -14.724], [-3.94, 9.443, -14.513], [-0.67, 4.165, -13.55], [2.031, 5.128, -13.501], [-4.632, 7.102, -13.442], [-1.832, 7.915, -13.314], [-3.244, 3.186, -13.284], [-7.266, 6.182, -13.13], [-4.973, 4.763, -12.186], [-1.463, 1.823, -12.043], [1.485, 3.155, -11.89], [-2.454, 5.517, -11.804], [0.267, 6.314, -11.914], [-4.022, 9.356, -11.705], [-0.532, 4.255, -10.658], [-2.39, 7.689, -10.468], [-3.686, 3.032, -10.443], [-6.232, 7.304, -10.018], [3.942, 5.636, -10.019], [-4.186, 5.915, -9.958], [1.572, 6.353, -9.647], [0.062, 4.355, -8.147], [-1.985, 8.48, -8.089], [-1.926, 2.764, -8.093], [-3.983, 4.292, -8.002], [-3.96, 9.914, -7.998], [-6.016, 8.566, -7.95], [-2.007, 7.095, -6.02], [-6.02, 7.095, -6.02], [2.007, 7.095, -6.02], [-4.013, 5.676, -6.02], [-8.027, 5.676, -6.02], [0.0, 5.676, -6.02], [-4.013, 4.257, -4.013], [-4.013, 9.932, -4.013], [0.0, 4.257, -4.013], [-2.007, 8.514, -4.013], [-6.02, 8.514, -4.013], [-2.007, 2.838, -4.013], [-2.007, 7.095, -2.007], [-6.02, 7.095, -2.007], [2.007, 7.095, -2.007], [-4.013, 5.676, -2.007], [-8.027, 5.676, -2.007], [0.0, 5.676, -2.007], [-4.013, 4.257, 0.0], [-4.013, 9.932, 0.0], [0.0, 4.257, 0.0], [-2.007, 8.514, 0.0], [-6.02, 8.514, 0.0], [-2.007, 2.838, 0.0], [-2.007, 7.095, 2.007], [-6.02, 7.095, 2.007], [2.007, 7.095, 2.007], [-4.013, 5.676, 2.007], [-8.027, 5.676, 2.007], [0.0, 5.676, 2.007], [-4.013, 4.257, 4.013], [-4.013, 9.932, 4.013], [0.0, 4.257, 4.013], [-2.007, 8.514, 4.013], [-6.02, 8.514, 4.013], [-2.007, 2.838, 4.013], [-2.007, 7.095, 6.02], [-6.02, 7.095, 6.02], [2.007, 7.095, 6.02], [-4.013, 5.676, 6.02], [-8.027, 5.676, 6.02], [0.0, 5.676, 6.02], [-2.01, 8.573, 7.959], [2.008, 2.852, 7.986], [0.009, 4.249, 8.015], [-1.989, 2.831, 8.049], [-4.028, 9.962, 8.06], [-3.984, 4.279, 8.083], [-1.913, 7.236, 9.971], [-6.117, 7.101, 9.958], [-1.896, 1.401, 10.053], [-4.044, 5.796, 10.082], [0.066, 5.558, 10.099], [-4.005, 11.178, 10.226], [-1.462, 8.69, 11.905], [1.791, 2.642, 12.094], [-0.997, 2.783, 12.196], [-1.953, 5.831, 12.228], [0.77, 7.448, 12.254], [-4.153, 9.795, 12.258], [-4.843, 5.312, 12.492], [0.829, 4.936, 12.495], [-6.989, 6.393, 13.607], [-4.405, 7.38, 13.732], [-3.356, 3.643, 13.82], [2.731, 5.566, 13.999], [-2.136, 8.189, 14.205], [-0.92, 4.282, 14.235], [-1.111, 2.056, 15.153], [-2.48, 5.935, 15.23], [-3.755, 9.722, 15.235], [1.614, 3.014, 15.221], [0.259, 6.804, 15.295], [-5.146, 5.076, 15.39], [2.235, 5.406, 16.594], [-7.127, 6.413, 16.618], [-3.103, 3.519, 16.627], [-4.442, 7.364, 16.654], [-0.42, 4.465, 16.651], [-1.728, 8.298, 16.67], [-1.105, 2.116, 18.065], [-2.437, 5.912, 18.106], [-3.757, 9.701, 18.088], [1.579, 3.078, 17.996], [0.247, 6.835, 17.997], [-5.096, 4.985, 18.049], [-7.106, 6.396, 19.439], [-0.423, 4.48, 19.436], [-1.749, 8.274, 19.444], [2.25, 5.433, 19.409], [-3.102, 3.542, 19.432], [-4.44, 7.347, 19.45], [0.237, 6.855, 20.776], [-5.093, 4.974, 20.824], [1.587, 3.071, 20.798], [-1.097, 2.114, 20.802], [-2.426, 5.917, 20.848], [-3.756, 9.71, 20.815], [2.238, 5.421, 22.223], [-3.115, 3.557, 22.24], [-4.445, 7.337, 22.249], [-0.404, 4.483, 22.235], [-1.744, 8.286, 22.256], [-7.085, 6.397, 22.282]]}}], "notes_on_the_results": {"notes": ["at hole barriers under 0.02 eV the Fermi level is inside r²SCAN's own valence band, whose holes may hold the barrier up", "in all of its cells the two crystals have mixed, so the interface isn't abrupt: the barrier there is that of the mixed layer found, and not of the contact's own crystal and face, and the interface energy includes the heat of that reaction, as far as this thin cell and short search let it go", "the search could add or remove atoms at the chemical potentials given, as if from a reservoir, and the interface energy includes what that gained; had the two crystals been their only source, with pure elements left over, the same cells would give 0.38 J/m², or less if those elements reacted in turn"]}, "run_times": ["structure search with the learned potential PET-MAD, 3 runs (94 to 193 atoms): 488 to 981 s each on 16 vCPUs (AMD EPYC).", "r²SCAN relaxation in our DFT code, 2 runs (94 to 141 atoms): 82 to 353 s each on 16 vCPUs (AMD EPYC, Intel Xeon).", "r²SCAN single point in our DFT code (94 atoms): 391 s on 16 vCPUs (AMD EPYC).", "r²SCAN single point in our DFT code (141 atoms): 155 s on 60 vCPUs (AMD EPYC)."]}